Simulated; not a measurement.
{"formula": "Y2Au4In3", "space_group": "P-3m1", "property": "relaxed structure and formation energy", "method": {"name": "r²SCAN", "program": "dft", "known_error": "On alloys and other crystals with few anions or none in our tests, it missed measured formation enthalpies by 0.05 eV per atom and volumes by 1.5% on average. Its competing phases and elements may have used any of our builds. Put on one zero, their energies agreed within 0.13 meV per atom in nine of ten, but about one magnetic run in fifty ended in another state."}, "notes": ["A learned potential took the relaxation's first steps, and DFT finished it. No distortion of lower symmetry was looked for, except any that an order of spins or orbitals brings, so the crystal may be unstable against one.", "The values with spin–orbit coupling rest on a further run, with no atom moved. All the others leave it out.", "The hull is built from a list of measured and predicted phases of these elements, in the same method. Most of those were relaxed by a learned potential and then loosely by DFT, which in a few left the potential's cell as it was.", "In our tests the cohesive energies of 22 transition metals missed by 0.4 eV per atom on average, and a compound carries its elements' errors in proportion.", "The states at the Fermi level are averaged over about 0.1 eV.", "A label such as Au1 counts that element's sites, in the structure's order.", "The formation energy is relative to hcp Y (ferromagnetic in r²SCAN, unlike the real metal; the moments lower that metal by about 40 meV per Y atom), fcc Au and tetragonal In.", "Our list of phases has no other structure of this formula, so none was compared."], "structure": {"cell": {"a": 4.872, "c": 9.486}, "sites": [["Y", "2d", "1/3", "2/3", 0.2166], ["Au", "2c", 0, 0, 0.3389], ["Au", "2d", "1/3", "2/3", 0.9053], ["In", "1a", 0, 0, 0], ["In", "2d", "1/3", "2/3", 0.5817]], "relaxed_in": "r²SCAN", "before_relaxation": {"source": "a calculated one from the Alexandria database", "space_group": "P-3m1", "cell": {"a": 4.929, "c": 9.489}, "sites": [["Y", "2d", "1/3", "2/3", 0.2162], ["Au", "2c", 0, 0, 0.3382], ["Au", "2d", "1/3", "2/3", 0.9014], ["In", "1a", 0, 0, 0], ["In", "2d", "1/3", "2/3", 0.5796]]}}, "values": {"formation_energy_eV_per_atom": -0.639, "energy_above_hull_meV_per_atom": 74, "cohesive_energy_eV_per_atom": 3.87, "band_gap_eV": 0.0, "states_at_fermi_level_per_eV_per_atom": 0.37, "unenhanced_sommerfeld_coefficient_mJ_per_K2_per_mol_of_atoms": 0.88, "density_g_per_cm3": 11.15, "volume_Å3_per_atom": 21.67, "magnetic_order": "none", "formation_energy_with_spin_orbit_eV_per_atom": -0.642, "band_gap_with_spin_orbit_eV": 0.0, "states_at_fermi_level_with_spin_orbit_per_eV_per_atom": 0.37, "dimensions_of_bonding": 3, "is_polar": false, "nearest_neighbours_Å": {"Au–In": 2.91, "Y–Au": 2.95}, "neighbours": {"Y": "7 Au (1 at 2.95 and 6 at 3.04 Å) and 7 In (3 at 3.40, 1 at 3.46 and 3 at 3.48 Å)", "Au1": "4 In (3 at 2.91 and 1 at 3.21 Å), 3 Y at 3.04 Å and 1 Au at 3.06 Å", "Au2": "4 Y (1 at 2.95 and 3 at 3.04 Å), 4 In (3 at 2.95 and 1 at 3.07 Å) and 3 Au at 3.34 Å", "In1": "8 Au (6 at 2.95 and 2 at 3.21 Å) and 6 Y at 3.48 Å", "In2": "4 Au (3 at 2.91 and 1 at 3.07 Å), 3 In at 3.21 Å and 4 Y (3 at 3.40 and 1 at 3.46 Å)"}, "lowest_mixture_of_other_formulas": [{"formula": "YAu2In", "space_group": "Fm-3m", "share_of_atoms": 0.667, "formation_energy_eV_per_atom": -0.774, "structure_is_from": "the Materials Project"}, {"formula": "AuIn2", "space_group": "Fm-3m", "share_of_atoms": 0.167, "formation_energy_eV_per_atom": -0.312, "structure_is_from": "the Materials Project"}, {"formula": "YAuIn", "space_group": "P-62m", "share_of_atoms": 0.167, "formation_energy_eV_per_atom": -0.868, "structure_is_from": "the Materials Project"}], "energy_above_that_mixture_meV_per_atom": 74}, "notes_on_the_results": {"notes": ["No lower state came from starting with parallel or opposed spins."]}, "run_times": {"relaxation_and_ground_state": ["The learned potential PET-MAD, first guess at the structure, which DFT may not use (9 atoms): 13 s on 4 vCPUs (AMD EPYC).", "r²SCAN single point, 8 runs (9 atoms): from 11 s (243 k-points, light settings) to 33 s (243 k-points, spin-polarised, light settings) on 4 vCPUs (Intel Xeon), summing to 2.8 min.", "r²SCAN single point, 4 runs (18 atoms, 128 k-points, spin-polarised, light settings): 7 to 26 s each on 16 vCPUs, summing to 64 s.", "r²SCAN relaxation, 2 runs (9 atoms, 6 steps): 15 s (243 k-points) and 32 s (576 k-points) on 16 vCPUs (Intel Xeon).", "r²SCAN single point with band energies (9 atoms, 243 k-points, bands at 153 k-points): 12 s on 16 vCPUs (Intel Xeon).", "r²SCAN single point with density of states (9 atoms, 108 k-points, 864-point k-mesh for the density of states): 27 s on 4 vCPUs (Intel Xeon).", "r²SCAN+SOC single point with density of states (9 atoms, 108 k-points, 864-point k-mesh for the density of states): 27 s on 16 vCPUs (Intel Xeon).", "Together these used 54 vCPU-minutes."]}}